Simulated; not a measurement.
{"formula": "Y2Rh4ZnGa3", "space_group": "P-4m2", "property": "Bader charges", "method": {"name": "r²SCAN, with Bader's analysis of the density", "program": "our DFT code", "known_error": "In our tests on over 100 crystals, our DFT code's and VASP's mean charges of an element differed by 0.01 e in the median, and by about 0.3 e at most, in perchlorates, where our DFT code's match a calculation with all the electrons."}, "notes": ["Sites are numbered by element in the order of the structure's list, and are given only where an element's atoms differ by 0.05 e or more.", "A Bader charge is not an oxidation state: in a salt it's usually smaller, and in an alloy it also counts how the atoms share the space.", "Our own script averages the atoms' charges, and gives any maximum of the density on a bond between two like atoms of a non-metal or metalloid to those atoms.", "Electrons between the atoms, as in an electride, count as an atom's unless the density has a maximum there."], "values": {"mean_charges_e": {"Y": 1.83, "Rh": -1.09, "Zn": 0.16, "Ga": 0.18}, "charges_of_unlike_sites_e": {"Rh1": -0.93, "Rh2": -0.93, "Rh3": -1.25, "Ga1": 0.21, "Ga2": 0.16}, "mean_basin_volumes_Å3": {"Y": 15.7, "Rh": 21.6, "Zn": 14.3, "Ga": 14.8}}, "structure": {"cell": {"a": 4.214, "c": 9.942}, "sites": [["Y", "2g", 0, 0.5, 0.2387], ["Rh", "1a", 0, 0, 0], ["Rh", "1b", 0.5, 0.5, 0], ["Rh", "2g", 0, 0.5, 0.6304], ["Zn", "1c", 0.5, 0.5, 0.5], ["Ga", "1d", 0, 0, 0.5], ["Ga", "2g", 0, 0.5, 0.8736]], "relaxed_in": "r²SCAN", "starting_structure": "a calculated one from the Alexandria database"}, "ground_state": {"method": "r²SCAN", "program": "our DFT code", "energy_above_hull_meV_per_atom": 20, "magnetic_order": "none"}, "run_times": {"this_property": ["Our DFT code, r²SCAN single point with Bader charges (10 atoms, 486 k-points): 49 s on 4 vCPUs (AMD EPYC)."]}}